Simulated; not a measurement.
{"material": "amorphous Hf₀.₈Be₀.₂O₁.₈ on 4H-SiC", "family": "amorphous insulators on GaN and silicon carbide", "design": {"channel": "4H-SiC", "host": "Hf", "guest": "Be", "share": 0.2, "nitrogen": 0}, "what": "one periodic stack of amorphous Hf₀.₈Be₀.₂O₁.₈ and 4H-SiC(0001), with two interfaces", "formula": "Be7Hf28C120H24O75Si120", "method": "Quenched from the melt with the learned potential PET-MAD, and partly relaxed in r²SCAN with the channel's inner planes held. The barriers use this stack's line-up, HSE06 edges for the channel, and dielectric-dependent PBE0 edges for the vibrating glass. The channel is two mirrored halves, whose backs are capped with hydrogen and face each other across a gap.", "check_against_measurements": {"summary": "Barriers for holes were compared with 18 photoemission values from three groups, mostly of simple oxides on GaN. A change of insulator within one group's values was 0.63 eV off, against 1.03 eV for predicting no change, but among the metal oxides alone it was hardly better than predicting no change. Barriers for electrons failed the same check (1.6 eV off, no better than no change), and oxynitrides, the interface's own dipole and the other properties are unchecked.", "properties": {"barrier for holes": {"bar": "missed, with an error in a change of 0.63 eV, where 0.5 was allowed and predicting no change gives 1.03", "least_change_taken_as_resolved": "0.65 eV"}}, "failed": {"barrier for electrons": "an error in a change of 1.63 eV, against a bar of 0.50 and 1.60 for predicting no change"}}, "caveats": ["The hybrid's gaps of these glasses can miss those of real films by about 2 eV either way. Silica's is 9.9 eV against a measured 8.9 (Afanas'ev and Stesmans, 2000), and MgO's barriers on GaN are 2.3 eV for holes and 0.1 for electrons, against a measured 1.2 and 2.8 (Supardan and colleagues, 2019)."], "caution": "Some of these results are doubtful; see the notes after them.", "against_photoemission": "This very pair wasn't compared. In the check's HfO₂ on 4H-SiC, the insulator's conduction edge over the channel's valence edge is 0.23 eV above one group's measured value, and the barrier for holes is 0.57 eV above one group's measured value. This design may miss by another amount.", "quench_ps": 13.8, "barriers_ev": {"electrons": 1.365, "holes": 1.761}, "r2scan_gap_at_one_k_point_ev": 2.838, "largest_force_left_ev_angstrom": 0.078, "structure_from_learned_potential": {"lattice_angstrom": [[9.228, 5.328, 0.0], [-9.228, 5.328, 0.0], [0.0, 0.0, 43.57]], "sites_fractional": [["Si", 0.9987, 0.502, 0.6284], ["Si", 0.1717, 0.8342, 0.631], ["Si", 0.9976, 0.0007, 0.6285], ["Si", 0.1661, 0.3338, 0.6278], ["Si", 0.3365, 0.6691, 0.6289], ["Si", 0.3261, 0.1659, 0.6304], ["Si", 0.5004, 0.5019, 0.6277], ["Si", 0.6662, 0.8348, 0.6291], ["Si", 0.4976, 0.0021, 0.628], ["Si", 0.663, 0.335, 0.6293], ["Si", 0.8333, 0.6643, 0.6286], ["Si", 0.83, 0.1691, 0.6291], ["C", 0.1676, 0.6669, 0.6152], ["C", 0.3315, 0.0018, 0.615], ["C", 0.1641, 0.1671, 0.6139], ["C", 0.3338, 0.5016, 0.6146], ["C", 0.5004, 0.8361, 0.6143], ["C", 0.4963, 0.3322, 0.6151], ["C", 0.6688, 0.669, 0.6143], ["C", 0.831, 0.0023, 0.615], ["C", 0.6645, 0.169, 0.6149], ["C", 0.8314, 0.4981, 0.614], ["C", 0.0018, 0.8327, 0.6161], ["C", 0.9981, 0.3347, 0.6148], ["Si", 0.1668, 0.6669, 0.5715], ["Si", 0.3325, 0.0003, 0.5715], ["Si", 0.1664, 0.1666, 0.571], ["Si", 0.3335, 0.5004, 0.5711], ["Si", 0.5001, 0.8338, 0.5711], ["Si", 0.499, 0.3326, 0.5714], ["Si", 0.6674, 0.6674, 0.5711], ["Si", 0.8328, 0.0005, 0.5714], ["Si", 0.6662, 0.1673, 0.5712], ["Si", 0.8328, 0.4993, 0.5709], ["Si", 0.0006, 0.833, 0.5718], ["Si", 0.9994, 0.3334, 0.5712], ["C", 0.1667, 0.5, 0.5569], ["C", 0.3333, 0.8333, 0.5569], ["C", 0.1667, 1.0, 0.5569], ["C", 0.3333, 0.3333, 0.5569], ["C", 0.5, 0.6667, 0.5569], ["C", 0.5, 0.1667, 0.5569], ["C", 0.6667, 0.5, 0.5569], ["C", 0.8333, 0.8333, 0.5569], ["C", 0.6667, 1.0, 0.5569], ["C", 0.8333, 0.3333, 0.5569], ["C", 0.0, 0.6667, 0.5569], ["C", 0.0, 0.1667, 0.5569], ["Si", 0.1667, 0.5, 0.5134], ["Si", 0.3333, 0.8333, 0.5134], ["Si", 0.1667, 1.0, 0.5134], ["Si", 0.3333, 0.3333, 0.5134], ["Si", 0.5, 0.6667, 0.5134], ["Si", 0.5, 0.1667, 0.5134], ["Si", 0.6667, 0.5, 0.5134], ["Si", 0.8333, 0.8333, 0.5134], ["Si", 0.6667, 1.0, 0.5134], ["Si", 0.8333, 0.3333, 0.5134], ["Si", 0.0, 0.6667, 0.5134], ["Si", 0.0, 0.1667, 0.5134], ["C", 0.1667, 0.6667, 0.4989], ["C", 0.3333, 0.0, 0.4989], ["C", 0.1667, 0.1667, 0.4989], ["C", 0.3333, 0.5, 0.4989], ["C", 0.5, 0.8333, 0.4989], ["C", 0.5, 0.3333, 0.4989], ["C", 0.6667, 0.6667, 0.4989], ["C", 0.8333, 0.0, 0.4989], ["C", 0.6667, 0.1667, 0.4989], ["C", 0.8333, 0.5, 0.4989], ["C", 0.0, 0.8333, 0.4989], ["C", 0.0, 0.3333, 0.4989], ["Si", 0.1667, 0.6667, 0.4556], ["Si", 0.3333, 0.0, 0.4556], ["Si", 0.1667, 0.1667, 0.4556], ["Si", 0.3333, 0.5, 0.4556], ["Si", 0.5, 0.8333, 0.4556], ["Si", 0.5, 0.3333, 0.4556], ["Si", 0.6667, 0.6667, 0.4556], ["Si", 0.8333, 0.0, 0.4556], ["Si", 0.6667, 0.1667, 0.4556], ["Si", 0.8333, 0.5, 0.4556], ["Si", 0.0, 0.8333, 0.4556], ["Si", 0.0, 0.3333, 0.4556], ["C", 1.0, 0.5, 0.4413], ["C", 0.1667, 0.8333, 0.4413], ["C", 0.0, 0.0, 0.4413], ["C", 0.1667, 0.3333, 0.4413], ["C", 0.3333, 0.6667, 0.4413], ["C", 0.3333, 0.1667, 0.4413], ["C", 0.5, 0.5, 0.4413], ["C", 0.6667, 0.8333, 0.4413], ["C", 0.5, 1.0, 0.4413], ["C", 0.6667, 0.3333, 0.4413], ["C", 0.8333, 0.6667, 0.4413], ["C", 0.8333, 0.1667, 0.4413], ["Si", 1.0, 0.5, 0.3978], ["Si", 0.1667, 0.8333, 0.3978], ["Si", 0.0, 0.0, 0.3978], ["Si", 0.1667, 0.3333, 0.3978], ["Si", 0.3333, 0.6667, 0.3978], ["Si", 0.3333, 0.1667, 0.3978], ["Si", 0.5, 0.5, 0.3978], ["Si", 0.6667, 0.8333, 0.3978], ["Si", 0.5, 1.0, 0.3978], ["Si", 0.6667, 0.3333, 0.3978], ["Si", 0.8333, 0.6667, 0.3978], ["Si", 0.8333, 0.1667, 0.3978], ["C", 0.1667, 0.6667, 0.3833], ["C", 0.3333, 0.0, 0.3833], ["C", 0.1667, 0.1667, 0.3833], ["C", 0.3333, 0.5, 0.3833], ["C", 0.5, 0.8333, 0.3833], ["C", 0.5, 0.3333, 0.3833], ["C", 0.6667, 0.6667, 0.3833], ["C", 0.8333, 0.0, 0.3833], ["C", 0.6667, 0.1667, 0.3833], ["C", 0.8333, 0.5, 0.3833], ["C", 0.0, 0.8333, 0.3833], ["C", 0.0, 0.3333, 0.3833], ["H", 0.1667, 0.6667, 0.3588], ["H", 0.3333, 0.0, 0.3588], ["H", 0.1667, 0.1667, 0.3588], ["H", 0.3333, 0.5, 0.3588], ["H", 0.5, 0.8333, 0.3588], ["H", 0.5, 0.3333, 0.3588], ["H", 0.6667, 0.6667, 0.3588], ["H", 0.8333, 0.0, 0.3588], ["H", 0.6667, 0.1667, 0.3588], ["H", 0.8333, 0.5, 0.3588], ["H", 0.0, 0.8333, 0.3588], ["H", 0.0, 0.3333, 0.3588], ["Si", 1.0, 0.5061, 0.9988], ["Si", 0.1703, 0.8388, 0.0008], ["Si", 0.0006, 0.003, 0.9993], ["Si", 0.1676, 0.3324, 0.9997], ["Si", 0.3311, 0.668, 0.0012], ["Si", 0.3347, 0.1684, 0.9995], ["Si", 0.5033, 0.5079, 0.9992], ["Si", 0.6674, 0.838, 0.0005], ["Si", 0.5042, 0.0055, 0.0024], ["Si", 0.6694, 0.3367, 0.9991], ["Si", 0.8328, 0.6705, 0.9986], ["Si", 0.833, 0.1685, 0.9989], ["C", 0.166, 0.6693, 0.0148], ["C", 0.3361, 0.0046, 0.015], ["C", 0.1681, 0.1676, 0.0143], ["C", 0.3336, 0.5011, 0.0141], ["C", 0.4992, 0.8347, 0.0147], ["C", 0.5013, 0.3375, 0.0127], ["C", 0.6686, 0.6709, 0.0143], ["C", 0.8349, 0.0033, 0.0142], ["C", 0.67, 0.1723, 0.0152], ["C", 0.8337, 0.5042, 0.0137], ["C", 0.0001, 0.8355, 0.0133], ["C", 0.0016, 0.3372, 0.0124], ["Si", 0.1661, 0.6668, 0.058], ["Si", 0.3337, 0.001, 0.0581], ["Si", 0.1669, 0.1667, 0.0577], ["Si", 0.3334, 0.4998, 0.0577], ["Si", 0.5, 0.8334, 0.0581], ["Si", 0.5002, 0.3341, 0.0571], ["Si", 0.6672, 0.6672, 0.0577], ["Si", 0.8337, 0.0007, 0.0576], ["Si", 0.6677, 0.1681, 0.058], ["Si", 0.8335, 0.5008, 0.0574], ["Si", 0.9995, 0.8334, 0.0573], ["Si", 0.0001, 0.3341, 0.057], ["C", 0.1667, 0.5, 0.0721], ["C", 0.3333, 0.8333, 0.0721], ["C", 0.1667, 1.0, 0.0721], ["C", 0.3333, 0.3333, 0.0721], ["C", 0.5, 0.6667, 0.0721], ["C", 0.5, 0.1667, 0.0721], ["C", 0.6667, 0.5, 0.0721], ["C", 0.8333, 0.8333, 0.0721], ["C", 0.6667, 1.0, 0.0721], ["C", 0.8333, 0.3333, 0.0721], ["C", 0.0, 0.6667, 0.0721], ["C", 0.0, 0.1667, 0.0721], ["Si", 0.1667, 0.5, 0.1156], ["Si", 0.3333, 0.8333, 0.1156], ["Si", 0.1667, 1.0, 0.1156], ["Si", 0.3333, 0.3333, 0.1156], ["Si", 0.5, 0.6667, 0.1156], ["Si", 0.5, 0.1667, 0.1156], ["Si", 0.6667, 0.5, 0.1156], ["Si", 0.8333, 0.8333, 0.1156], ["Si", 0.6667, 1.0, 0.1156], ["Si", 0.8333, 0.3333, 0.1156], ["Si", 0.0, 0.6667, 0.1156], ["Si", 0.0, 0.1667, 0.1156], ["C", 0.1667, 0.6667, 0.1301], ["C", 0.3333, 0.0, 0.1301], ["C", 0.1667, 0.1667, 0.1301], ["C", 0.3333, 0.5, 0.1301], ["C", 0.5, 0.8333, 0.1301], ["C", 0.5, 0.3333, 0.1301], ["C", 0.6667, 0.6667, 0.1301], ["C", 0.8333, 0.0, 0.1301], ["C", 0.6667, 0.1667, 0.1301], ["C", 0.8333, 0.5, 0.1301], ["C", 0.0, 0.8333, 0.1301], ["C", 0.0, 0.3333, 0.1301], ["Si", 0.1667, 0.6667, 0.1734], ["Si", 0.3333, 0.0, 0.1734], ["Si", 0.1667, 0.1667, 0.1734], ["Si", 0.3333, 0.5, 0.1734], ["Si", 0.5, 0.8333, 0.1734], ["Si", 0.5, 0.3333, 0.1734], ["Si", 0.6667, 0.6667, 0.1734], ["Si", 0.8333, 0.0, 0.1734], ["Si", 0.6667, 0.1667, 0.1734], ["Si", 0.8333, 0.5, 0.1734], ["Si", 0.0, 0.8333, 0.1734], ["Si", 0.0, 0.3333, 0.1734], ["C", 1.0, 0.5, 0.1877], ["C", 0.1667, 0.8333, 0.1877], ["C", 0.0, 0.0, 0.1877], ["C", 0.1667, 0.3333, 0.1877], ["C", 0.3333, 0.6667, 0.1877], ["C", 0.3333, 0.1667, 0.1877], ["C", 0.5, 0.5, 0.1877], ["C", 0.6667, 0.8333, 0.1877], ["C", 0.5, 1.0, 0.1877], ["C", 0.6667, 0.3333, 0.1877], ["C", 0.8333, 0.6667, 0.1877], ["C", 0.8333, 0.1667, 0.1877], ["Si", 1.0, 0.5, 0.2312], ["Si", 0.1667, 0.8333, 0.2312], ["Si", 0.0, 0.0, 0.2312], ["Si", 0.1667, 0.3333, 0.2312], ["Si", 0.3333, 0.6667, 0.2312], ["Si", 0.3333, 0.1667, 0.2312], ["Si", 0.5, 0.5, 0.2312], ["Si", 0.6667, 0.8333, 0.2312], ["Si", 0.5, 1.0, 0.2312], ["Si", 0.6667, 0.3333, 0.2312], ["Si", 0.8333, 0.6667, 0.2312], ["Si", 0.8333, 0.1667, 0.2312], ["C", 0.1667, 0.6667, 0.2456], ["C", 0.3333, 0.0, 0.2456], ["C", 0.1667, 0.1667, 0.2456], ["C", 0.3333, 0.5, 0.2456], ["C", 0.5, 0.8333, 0.2456], ["C", 0.5, 0.3333, 0.2456], ["C", 0.6667, 0.6667, 0.2456], ["C", 0.8333, 0.0, 0.2456], ["C", 0.6667, 0.1667, 0.2456], ["C", 0.8333, 0.5, 0.2456], ["C", 0.0, 0.8333, 0.2456], ["C", 0.0, 0.3333, 0.2456], ["H", 0.1667, 0.6667, 0.2702], ["H", 0.3333, 0.0, 0.2702], ["H", 0.1667, 0.1667, 0.2702], ["H", 0.3333, 0.5, 0.2702], ["H", 0.5, 0.8333, 0.2702], ["H", 0.5, 0.3333, 0.2702], ["H", 0.6667, 0.6667, 0.2702], ["H", 0.8333, 0.0, 0.2702], ["H", 0.6667, 0.1667, 0.2702], ["H", 0.8333, 0.5, 0.2702], ["H", 0.0, 0.8333, 0.2702], ["H", 0.0, 0.3333, 0.2702], ["O", 0.3332, 0.0145, 0.7916], ["Hf", 0.9312, 0.987, 0.8008], ["Hf", 0.538, 0.8753, 0.885], ["Hf", 0.3281, 0.4985, 0.9347], ["Hf", 0.0139, 0.3427, 0.6929], ["Be", 0.6711, 0.1895, 0.8049], ["O", 0.6185, 0.0791, 0.9129], ["Be", 0.9238, 0.5878, 0.6855], ["O", 0.1861, 0.8466, 0.9636], ["O", 0.9967, 0.2586, 0.8965], ["O", 0.9826, 0.8868, 0.8368], ["Hf", 0.8328, 0.723, 0.7377], ["Hf", 0.1573, 0.137, 0.9308], ["O", 0.5095, 0.2494, 0.9013], ["O", 0.9972, 0.1497, 0.8334], ["O", 0.8235, 0.1868, 0.6672], ["O", 0.1107, 0.1595, 0.7804], ["O", 0.6117, 0.6116, 0.838], ["O", 0.6978, 0.8086, 0.7333], ["O", 0.1791, 0.3234, 0.9615], ["Hf", 0.023, 0.2783, 0.7613], ["O", 0.5067, 0.5325, 0.9614], ["O", 0.2387, 0.0159, 0.9099], ["O", 0.4309, 0.7665, 0.7821], ["O", 0.2206, 0.7902, 0.7321], ["O", 0.3561, 0.6811, 0.6666], ["O", 0.4974, 0.0076, 0.6664], ["O", 0.7351, 0.8833, 0.8997], ["O", 0.0407, 0.4694, 0.8401], ["O", 0.3027, 0.1584, 0.6676], ["Be", 0.1666, 0.9014, 0.7346], ["O", 0.0545, 0.2014, 0.7187], ["O", 0.1059, 0.4631, 0.7299], ["Be", 0.6737, 0.0788, 0.9463], ["O", 0.8191, 0.6673, 0.96], ["O", 0.9928, 0.5046, 0.6674], ["Be", 0.9025, 0.4126, 0.8194], ["O", 0.365, 0.856, 0.912], ["O", 0.5183, 0.5119, 0.6652], ["O", 0.6634, 0.8396, 0.9631], ["O", 0.5217, 0.0198, 0.9649], ["O", 0.0348, 0.0238, 0.8936], ["O", 0.4938, 0.6426, 0.9061], ["Hf", 0.6417, 0.1654, 0.6979], ["O", 0.3126, 0.6536, 0.9632], ["Hf", 0.4144, 0.1847, 0.7669], ["Hf", 0.1716, 0.9839, 0.8647], ["O", 0.1854, 0.8205, 0.8442], ["O", 0.2589, 0.1529, 0.8404], ["Hf", 0.5521, 0.6785, 0.6982], ["O", 0.1946, 0.8291, 0.6682], ["O", 0.9593, 0.8275, 0.7779], ["O", 0.8249, 0.6314, 0.6661], ["O", 0.3962, 0.6854, 0.7231], ["O", 0.8085, 0.3668, 0.8958], ["O", 0.7075, 0.844, 0.802], ["Hf", 0.6364, 0.2045, 0.87], ["O", 0.8425, 0.0785, 0.7701], ["O", 0.0091, 0.6292, 0.906], ["Hf", 0.6839, 0.7228, 0.93], ["O", 0.3314, 0.1574, 0.9611], ["O", 0.8946, 0.5734, 0.7205], ["Hf", 0.6341, 0.475, 0.8114], ["O", 0.5855, 0.03, 0.7966], ["Hf", 0.3544, 0.8303, 0.6968], ["Hf", 0.2441, 0.6282, 0.7605], ["Hf", 0.0182, 0.7362, 0.8133], ["Be", 0.6531, 0.4974, 0.6802], ["Hf", 0.8975, 0.0793, 0.8745], ["O", 0.5797, 0.2611, 0.7295], ["O", 0.8523, 0.5434, 0.8206], ["Hf", 0.1372, 0.0871, 0.6987], ["O", 0.9979, 0.5274, 0.9609], ["O", 0.995, 0.003, 0.6654], ["Hf", 0.4925, 0.4306, 0.8794], ["O", 0.548, 0.9789, 0.7228], ["O", 0.7339, 0.5563, 0.7685], ["O", 0.1992, 0.4392, 0.7844], ["O", 0.6241, 0.2861, 0.7862], ["O", 0.3407, 0.432, 0.8525], ["O", 0.6781, 0.3436, 0.9613], ["O", 0.1699, 0.7117, 0.7917], ["Hf", 0.4294, 0.0754, 0.9289], ["O", 0.5738, 0.3468, 0.8486], ["O", 0.6882, 0.5552, 0.9064], ["Hf", 0.8128, 0.4949, 0.9308], ["Hf", 0.1838, 0.7063, 0.9332], ["O", 0.6589, 0.8265, 0.6666], ["Hf", 0.7784, 0.4019, 0.7511], ["Hf", 0.381, 0.8827, 0.8172], ["O", 0.6511, 0.5699, 0.7116], ["Hf", 0.6291, 0.9157, 0.7651], ["O", 0.8297, 0.2716, 0.7221], ["O", 0.6565, 0.3428, 0.6679], ["O", 0.9113, 0.3783, 0.7805], ["O", 0.1592, 0.336, 0.6652], ["O", 0.2045, 0.549, 0.9088], ["O", 0.0246, 0.8825, 0.7187], ["Be", 0.5946, 0.7419, 0.8277], ["O", 0.4161, 0.3481, 0.7916], ["O", 0.7661, 0.2703, 0.832], ["O", 0.8172, 0.1584, 0.962], ["O", 0.2742, 0.0717, 0.7315], ["Hf", 0.0206, 0.4496, 0.8833], ["O", 0.7035, 0.046, 0.8624], ["O", 0.484, 0.7821, 0.8434], ["Hf", 0.2318, 0.3054, 0.819], ["O", 0.0113, 0.0126, 0.9618], ["O", 0.4511, 0.0132, 0.8575], ["O", 0.3157, 0.3326, 0.9104]]}, "structure_after_r2scan": {"lattice_angstrom": [[9.228, 5.328, 0.0], [-9.228, 5.328, 0.0], [0.0, 0.0, 43.57]], "sites_fractional": [["Si", 0.9989, 0.4993, 0.6284], ["Si", 0.1721, 0.8321, 0.6311], ["Si", 0.9974, 0.9982, 0.6287], ["Si", 0.1666, 0.3319, 0.6278], ["Si", 0.3364, 0.6664, 0.6289], ["Si", 0.3263, 0.1635, 0.6304], ["Si", 0.5004, 0.4991, 0.6277], ["Si", 0.6661, 0.8316, 0.6293], ["Si", 0.4975, 0.9992, 0.6281], ["Si", 0.6631, 0.332, 0.6293], ["Si", 0.8334, 0.6618, 0.6289], ["Si", 0.8305, 0.1662, 0.629], ["C", 0.1674, 0.6647, 0.6153], ["C", 0.332, 0.9999, 0.615], ["C", 0.164, 0.1649, 0.614], ["C", 0.3341, 0.4996, 0.6145], ["C", 0.5005, 0.8338, 0.6144], ["C", 0.4964, 0.3299, 0.6151], ["C", 0.6688, 0.6666, 0.6144], ["C", 0.831, 0.9996, 0.6151], ["C", 0.6646, 0.1664, 0.615], ["C", 0.8317, 0.4961, 0.6141], ["C", 0.0016, 0.8306, 0.6163], ["C", 0.9984, 0.3325, 0.6147], ["Si", 0.1668, 0.6665, 0.5715], ["Si", 0.3326, 0.9999, 0.5716], ["Si", 0.1664, 0.1662, 0.5711], ["Si", 0.3335, 0.5, 0.5711], ["Si", 0.5001, 0.8334, 0.5712], ["Si", 0.499, 0.3321, 0.5715], ["Si", 0.6675, 0.667, 0.5712], ["Si", 0.8327, 1.0, 0.5714], ["Si", 0.6662, 0.1668, 0.5713], ["Si", 0.8328, 0.499, 0.571], ["Si", 0.0007, 0.8326, 0.572], ["Si", 0.9994, 0.333, 0.5712], ["C", 0.1667, 0.5, 0.5569], ["C", 0.3333, 0.8333, 0.5569], ["C", 0.1667, 1.0, 0.5569], ["C", 0.3333, 0.3333, 0.5569], ["C", 0.5, 0.6667, 0.5569], ["C", 0.5, 0.1667, 0.5569], ["C", 0.6667, 0.5, 0.5569], ["C", 0.8333, 0.8333, 0.5569], ["C", 0.6667, 1.0, 0.5569], ["C", 0.8333, 0.3333, 0.5569], ["C", 0.0, 0.6667, 0.5569], ["C", 0.0, 0.1667, 0.5569], ["Si", 0.1667, 0.5, 0.5134], ["Si", 0.3333, 0.8333, 0.5134], ["Si", 0.1667, 1.0, 0.5134], ["Si", 0.3333, 0.3333, 0.5134], ["Si", 0.5, 0.6667, 0.5134], ["Si", 0.5, 0.1667, 0.5134], ["Si", 0.6667, 0.5, 0.5134], ["Si", 0.8333, 0.8333, 0.5134], ["Si", 0.6667, 1.0, 0.5134], ["Si", 0.8333, 0.3333, 0.5134], ["Si", 0.0, 0.6667, 0.5134], ["Si", 0.0, 0.1667, 0.5134], ["C", 0.1667, 0.6667, 0.4989], ["C", 0.3333, 0.0, 0.4989], ["C", 0.1667, 0.1667, 0.4989], ["C", 0.3333, 0.5, 0.4989], ["C", 0.5, 0.8333, 0.4989], ["C", 0.5, 0.3333, 0.4989], ["C", 0.6667, 0.6667, 0.4989], ["C", 0.8333, 0.0, 0.4989], ["C", 0.6667, 0.1667, 0.4989], ["C", 0.8333, 0.5, 0.4989], ["C", 0.0, 0.8333, 0.4989], ["C", 0.0, 0.3333, 0.4989], ["Si", 0.1667, 0.6667, 0.4556], ["Si", 0.3333, 0.0, 0.4556], ["Si", 0.1667, 0.1667, 0.4556], ["Si", 0.3333, 0.5, 0.4556], ["Si", 0.5, 0.8333, 0.4556], ["Si", 0.5, 0.3333, 0.4556], ["Si", 0.6667, 0.6667, 0.4556], ["Si", 0.8333, 0.0, 0.4556], ["Si", 0.6667, 0.1667, 0.4556], ["Si", 0.8333, 0.5, 0.4556], ["Si", 0.0, 0.8333, 0.4556], ["Si", 0.0, 0.3333, 0.4556], ["C", 1.0, 0.5, 0.4413], ["C", 0.1667, 0.8333, 0.4413], ["C", 0.0, 0.0, 0.4413], ["C", 0.1667, 0.3333, 0.4413], ["C", 0.3333, 0.6667, 0.4413], ["C", 0.3333, 0.1667, 0.4413], ["C", 0.5, 0.5, 0.4413], ["C", 0.6667, 0.8333, 0.4413], ["C", 0.5, 1.0, 0.4413], ["C", 0.6667, 0.3333, 0.4413], ["C", 0.8333, 0.6667, 0.4413], ["C", 0.8333, 0.1667, 0.4413], ["Si", 1.0, 0.5, 0.3978], ["Si", 0.1667, 0.8333, 0.3978], ["Si", 0.0, 0.0, 0.3978], ["Si", 0.1667, 0.3333, 0.3978], ["Si", 0.3333, 0.6667, 0.3978], ["Si", 0.3333, 0.1667, 0.3978], ["Si", 0.5, 0.5, 0.3978], ["Si", 0.6667, 0.8333, 0.3978], ["Si", 0.5, 1.0, 0.3978], ["Si", 0.6667, 0.3333, 0.3978], ["Si", 0.8333, 0.6667, 0.3978], ["Si", 0.8333, 0.1667, 0.3978], ["C", 0.1667, 0.6667, 0.3833], ["C", 0.3333, 0.0, 0.3833], ["C", 0.1667, 0.1667, 0.3833], ["C", 0.3333, 0.5, 0.3833], ["C", 0.5, 0.8333, 0.3833], ["C", 0.5, 0.3333, 0.3833], ["C", 0.6667, 0.6667, 0.3833], ["C", 0.8333, 0.0, 0.3833], ["C", 0.6667, 0.1667, 0.3833], ["C", 0.8333, 0.5, 0.3833], ["C", 0.0, 0.8333, 0.3833], ["C", 0.0, 0.3333, 0.3833], ["H", 0.1667, 0.6667, 0.3588], ["H", 0.3333, 0.0, 0.3588], ["H", 0.1667, 0.1667, 0.3588], ["H", 0.3333, 0.5, 0.3588], ["H", 0.5, 0.8333, 0.3588], ["H", 0.5, 0.3333, 0.3588], ["H", 0.6667, 0.6667, 0.3588], ["H", 0.8333, 0.0, 0.3588], ["H", 0.6667, 0.1667, 0.3588], ["H", 0.8333, 0.5, 0.3588], ["H", 0.0, 0.8333, 0.3588], ["H", 0.0, 0.3333, 0.3588], ["Si", 0.9984, 0.5041, 0.999], ["Si", 0.1703, 0.8369, 0.0007], ["Si", 1.0, 0.0014, 0.9993], ["Si", 0.1666, 0.3303, 0.9996], ["Si", 0.3292, 0.6652, 0.0012], ["Si", 0.3337, 0.1661, 0.9994], ["Si", 0.502, 0.5062, 0.9994], ["Si", 0.6668, 0.8362, 0.0006], ["Si", 0.5034, 0.0033, 0.0027], ["Si", 0.6679, 0.3344, 0.9994], ["Si", 0.8316, 0.6681, 0.9987], ["Si", 0.832, 0.1667, 0.999], ["C", 0.1649, 0.6676, 0.0149], ["C", 0.3355, 0.0029, 0.0151], ["C", 0.1674, 0.166, 0.0143], ["C", 0.3325, 0.4993, 0.0142], ["C", 0.4981, 0.8325, 0.0146], ["C", 0.5001, 0.3359, 0.0127], ["C", 0.6679, 0.6693, 0.0144], ["C", 0.8344, 0.0019, 0.0143], ["C", 0.6691, 0.1704, 0.0154], ["C", 0.8325, 0.5023, 0.0139], ["C", 0.9998, 0.8338, 0.0131], ["C", 0.0008, 0.3356, 0.0124], ["Si", 0.1659, 0.6664, 0.0579], ["Si", 0.3336, 0.0007, 0.0581], ["Si", 0.1668, 0.1664, 0.0576], ["Si", 0.3331, 0.4994, 0.0577], ["Si", 0.4996, 0.8328, 0.058], ["Si", 0.4999, 0.3337, 0.0571], ["Si", 0.6671, 0.6669, 0.0576], ["Si", 0.8337, 0.0004, 0.0575], ["Si", 0.6676, 0.1679, 0.058], ["Si", 0.8331, 0.5005, 0.0574], ["Si", 0.9994, 0.833, 0.0572], ["Si", 1.0, 0.3337, 0.0569], ["C", 0.1667, 0.5, 0.0721], ["C", 0.3333, 0.8333, 0.0721], ["C", 0.1667, 1.0, 0.0721], ["C", 0.3333, 0.3333, 0.0721], ["C", 0.5, 0.6667, 0.0721], ["C", 0.5, 0.1667, 0.0721], ["C", 0.6667, 0.5, 0.0721], ["C", 0.8333, 0.8333, 0.0721], ["C", 0.6667, 1.0, 0.0721], ["C", 0.8333, 0.3333, 0.0721], ["C", 0.0, 0.6667, 0.0721], ["C", 0.0, 0.1667, 0.0721], ["Si", 0.1667, 0.5, 0.1156], ["Si", 0.3333, 0.8333, 0.1156], ["Si", 0.1667, 1.0, 0.1156], ["Si", 0.3333, 0.3333, 0.1156], ["Si", 0.5, 0.6667, 0.1156], ["Si", 0.5, 0.1667, 0.1156], ["Si", 0.6667, 0.5, 0.1156], ["Si", 0.8333, 0.8333, 0.1156], ["Si", 0.6667, 1.0, 0.1156], ["Si", 0.8333, 0.3333, 0.1156], ["Si", 0.0, 0.6667, 0.1156], ["Si", 0.0, 0.1667, 0.1156], ["C", 0.1667, 0.6667, 0.1301], ["C", 0.3333, 0.0, 0.1301], ["C", 0.1667, 0.1667, 0.1301], ["C", 0.3333, 0.5, 0.1301], ["C", 0.5, 0.8333, 0.1301], ["C", 0.5, 0.3333, 0.1301], ["C", 0.6667, 0.6667, 0.1301], ["C", 0.8333, 0.0, 0.1301], ["C", 0.6667, 0.1667, 0.1301], ["C", 0.8333, 0.5, 0.1301], ["C", 0.0, 0.8333, 0.1301], ["C", 0.0, 0.3333, 0.1301], ["Si", 0.1667, 0.6667, 0.1734], ["Si", 0.3333, 0.0, 0.1734], ["Si", 0.1667, 0.1667, 0.1734], ["Si", 0.3333, 0.5, 0.1734], ["Si", 0.5, 0.8333, 0.1734], ["Si", 0.5, 0.3333, 0.1734], ["Si", 0.6667, 0.6667, 0.1734], ["Si", 0.8333, 0.0, 0.1734], ["Si", 0.6667, 0.1667, 0.1734], ["Si", 0.8333, 0.5, 0.1734], ["Si", 0.0, 0.8333, 0.1734], ["Si", 0.0, 0.3333, 0.1734], ["C", 1.0, 0.5, 0.1877], ["C", 0.1667, 0.8333, 0.1877], ["C", 0.0, 0.0, 0.1877], ["C", 0.1667, 0.3333, 0.1877], ["C", 0.3333, 0.6667, 0.1877], ["C", 0.3333, 0.1667, 0.1877], ["C", 0.5, 0.5, 0.1877], ["C", 0.6667, 0.8333, 0.1877], ["C", 0.5, 1.0, 0.1877], ["C", 0.6667, 0.3333, 0.1877], ["C", 0.8333, 0.6667, 0.1877], ["C", 0.8333, 0.1667, 0.1877], ["Si", 1.0, 0.5, 0.2312], ["Si", 0.1667, 0.8333, 0.2312], ["Si", 0.0, 0.0, 0.2312], ["Si", 0.1667, 0.3333, 0.2312], ["Si", 0.3333, 0.6667, 0.2312], ["Si", 0.3333, 0.1667, 0.2312], ["Si", 0.5, 0.5, 0.2312], ["Si", 0.6667, 0.8333, 0.2312], ["Si", 0.5, 1.0, 0.2312], ["Si", 0.6667, 0.3333, 0.2312], ["Si", 0.8333, 0.6667, 0.2312], ["Si", 0.8333, 0.1667, 0.2312], ["C", 0.1667, 0.6667, 0.2456], ["C", 0.3333, 0.0, 0.2456], ["C", 0.1667, 0.1667, 0.2456], ["C", 0.3333, 0.5, 0.2456], ["C", 0.5, 0.8333, 0.2456], ["C", 0.5, 0.3333, 0.2456], ["C", 0.6667, 0.6667, 0.2456], ["C", 0.8333, 0.0, 0.2456], ["C", 0.6667, 0.1667, 0.2456], ["C", 0.8333, 0.5, 0.2456], ["C", 0.0, 0.8333, 0.2456], ["C", 0.0, 0.3333, 0.2456], ["H", 0.1667, 0.6667, 0.2702], ["H", 0.3333, 0.0, 0.2702], ["H", 0.1667, 0.1667, 0.2702], ["H", 0.3333, 0.5, 0.2702], ["H", 0.5, 0.8333, 0.2702], ["H", 0.5, 0.3333, 0.2702], ["H", 0.6667, 0.6667, 0.2702], ["H", 0.8333, 0.0, 0.2702], ["H", 0.6667, 0.1667, 0.2702], ["H", 0.8333, 0.5, 0.2702], ["H", 0.0, 0.8333, 0.2702], ["H", 0.0, 0.3333, 0.2702], ["O", 0.3367, 0.0055, 0.7919], ["Hf", 0.9341, 0.9752, 0.8], ["Hf", 0.537, 0.8636, 0.8857], ["Hf", 0.3263, 0.4946, 0.9347], ["Hf", 0.0155, 0.3361, 0.6927], ["Be", 0.6751, 0.1794, 0.8046], ["O", 0.6154, 0.0693, 0.9132], ["Be", 0.9224, 0.5797, 0.6853], ["O", 0.1899, 0.8436, 0.9635], ["O", 0.993, 0.25, 0.8955], ["O", 0.9878, 0.8788, 0.8364], ["Hf", 0.831, 0.7097, 0.7374], ["Hf", 0.156, 0.1314, 0.9307], ["O", 0.504, 0.236, 0.901], ["O", 0.9989, 0.1394, 0.8326], ["O", 0.825, 0.1821, 0.6671], ["O", 0.1136, 0.1478, 0.78], ["O", 0.6121, 0.6012, 0.8374], ["O", 0.6973, 0.7964, 0.7335], ["O", 0.1789, 0.3204, 0.9616], ["Hf", 0.0237, 0.2661, 0.7609], ["O", 0.5046, 0.531, 0.9616], ["O", 0.2346, 0.0055, 0.9105], ["O", 0.4328, 0.7547, 0.7824], ["O", 0.2203, 0.78, 0.7321], ["O", 0.3552, 0.6756, 0.6666], ["O", 0.4973, 0.0024, 0.6665], ["O", 0.7387, 0.8759, 0.8994], ["O", 0.0403, 0.462, 0.8404], ["O", 0.303, 0.1542, 0.6676], ["Be", 0.1653, 0.8902, 0.7341], ["O", 0.0596, 0.1952, 0.7183], ["O", 0.1046, 0.4539, 0.7302], ["Be", 0.6731, 0.0756, 0.9466], ["O", 0.8163, 0.6621, 0.9601], ["O", 0.9928, 0.4987, 0.6674], ["Be", 0.9019, 0.4026, 0.8195], ["O", 0.3624, 0.8471, 0.9122], ["O", 0.5176, 0.5059, 0.6652], ["O", 0.665, 0.8379, 0.9632], ["O", 0.5218, 0.0166, 0.9653], ["O", 0.0373, 0.0195, 0.893], ["O", 0.4908, 0.6505, 0.9078], ["Hf", 0.644, 0.1565, 0.6976], ["O", 0.3071, 0.6464, 0.9634], ["Hf", 0.4148, 0.1734, 0.7667], ["Hf", 0.1744, 0.9743, 0.8649], ["O", 0.1869, 0.8097, 0.844], ["O", 0.2631, 0.1467, 0.8417], ["Hf", 0.5523, 0.671, 0.698], ["O", 0.1954, 0.827, 0.6684], ["O", 0.9602, 0.8141, 0.7776], ["O", 0.8246, 0.627, 0.6665], ["O", 0.396, 0.6758, 0.7231], ["O", 0.8036, 0.3574, 0.8964], ["O", 0.7098, 0.8344, 0.8022], ["Hf", 0.6349, 0.1925, 0.87], ["O", 0.8442, 0.0663, 0.7695], ["O", 0.0033, 0.6221, 0.906], ["Hf", 0.6822, 0.7179, 0.9305], ["O", 0.3293, 0.1518, 0.9611], ["O", 0.8926, 0.5609, 0.7202], ["Hf", 0.6332, 0.4638, 0.8112], ["O", 0.5887, 0.0192, 0.7968], ["Hf", 0.3541, 0.8236, 0.6967], ["Hf", 0.246, 0.6178, 0.7603], ["Hf", 0.0197, 0.7244, 0.8133], ["Be", 0.6513, 0.4887, 0.6801], ["Hf", 0.8978, 0.0703, 0.8737], ["O", 0.5803, 0.2495, 0.7295], ["O", 0.8522, 0.5323, 0.8204], ["Hf", 0.1372, 0.0763, 0.6985], ["O", 0.9945, 0.5254, 0.9612], ["O", 0.9934, 0.9993, 0.6656], ["Hf", 0.4893, 0.4127, 0.8793], ["O", 0.5495, 0.97, 0.7228], ["O", 0.7346, 0.5444, 0.7684], ["O", 0.1996, 0.4277, 0.7843], ["O", 0.6244, 0.2735, 0.7862], ["O", 0.3404, 0.4222, 0.8525], ["O", 0.6759, 0.3391, 0.9617], ["O", 0.1706, 0.7005, 0.7914], ["Hf", 0.4245, 0.0634, 0.9293], ["O", 0.5755, 0.3361, 0.8484], ["O", 0.6764, 0.543, 0.9071], ["Hf", 0.808, 0.4877, 0.9309], ["Hf", 0.179, 0.6989, 0.9332], ["O", 0.6592, 0.8215, 0.6668], ["Hf", 0.7783, 0.3891, 0.7511], ["Hf", 0.3821, 0.871, 0.8173], ["O", 0.6477, 0.5579, 0.7117], ["Hf", 0.6301, 0.9048, 0.7651], ["O", 0.8312, 0.2605, 0.7224], ["O", 0.6571, 0.3377, 0.6681], ["O", 0.9096, 0.3641, 0.7809], ["O", 0.1619, 0.3351, 0.6651], ["O", 0.1967, 0.5387, 0.9093], ["O", 0.0231, 0.8708, 0.7184], ["Be", 0.5956, 0.7321, 0.8276], ["O", 0.4166, 0.3362, 0.7918], ["O", 0.7668, 0.2591, 0.8323], ["O", 0.8166, 0.1572, 0.9622], ["O", 0.2746, 0.0594, 0.7314], ["Hf", 0.015, 0.4414, 0.8835], ["O", 0.7027, 0.0369, 0.8631], ["O", 0.4872, 0.7736, 0.8437], ["Hf", 0.2324, 0.2956, 0.819], ["O", 0.0107, 0.0097, 0.9618], ["O", 0.4487, 0.0023, 0.8575], ["O", 0.3162, 0.3277, 0.9109]]}, "definitions": "The barrier for holes is the channel's valence edge less the insulator's, and that for electrons is the insulator's conduction edge less the channel's. By our own rule, the glass's valence edge passes over one filled level for every 20 anions, which in oxides usually puts it 0.2 to 0.7 eV under the highest, and with nitrogen can put it further. Its conduction edge passes over up to as many empty levels that are spread over fewer than ten atoms.", "notes_on_the_results": {"known_limit": "Against 12 measured cases on GaN and SiC, ten of this method's conduction edges were within about 0.8 eV, as often high as low. MgO's was about 3 eV too low, and that of an oxide of Al and Ti 1.5 eV too high. So a change in the barrier for electrons between insulators was no better than predicting none. "}, "run_times": ["r²SCAN and HSE06 on the channel's crystal (8 atoms): 8 s on 16 vCPUs (Intel Xeon).", "melt, quench and vibrations of the glass with PET-MAD, 6 runs (98 atoms): 2,570 to 3,251 s each on 4 vCPUs (AMD EPYC).", "r²SCAN relaxation of the glass in the DFT code, 6 runs (98 atoms): 114 to 414 s each on 16 vCPUs (AMD EPYC, Intel Xeon).", "levels of the glass in the DFT code, once with HSE06 and twice with dielectric-dependent PBE0, 6 runs (98 atoms): 385 to 1,327 s each on 16 vCPUs (AMD EPYC, Intel Xeon).", "melt and quench of the insulator on the channel with PET-MAD, 10 runs (278 atoms): 1,221 to 2,126 s each on 16 vCPUs (AMD EPYC).", "r²SCAN relaxation of the stack in the DFT code, 10 runs (374 atoms): 229 to 441 s each on 16 vCPUs (AMD EPYC, Intel Xeon)."]}